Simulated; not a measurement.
{"formula": "C11H12Cl2N6O", "space_group": "P-1", "property": "refractive index and optical absorption", "method": {"name": "r²SCAN+rVV10 by independent particles, moved to HSE06's gap, without excitons, local fields, phonons or spin–orbit coupling", "program": "dft", "known_error": "In our tests on three crystals of molecules or rare-gas atoms the refractive index was 6 to 9% too high, partly because their relaxed cells are denser than the measured ones."}, "notes": ["Local fields, which are strong in a molecule or a molecular ion, would lower the index most along its bonds, and can halve the birefringence, though they hardly changed a carbonate's.", "The onsets rest on HSE06's gap, which is too narrow in such crystals, and leave out excitons, which lower a real edge and so take back much of that error, or reverse it. In our two tests, that gap lay 0.3 and 0.4 eV above the measured edge of absorption.", "The remaining notes are on the crystal's structure and ground state.", "In a crystal of molecules, the gap in r²SCAN+rVV10 was typically 35 to 45% narrower than by G₀W₀ in our tests."], "values": {"refractive_index_at_long_wavelengths": 1.81, "electronic_permittivity": 3.28, "refractive_index_at_589_nm": 1.86, "refractive_index_at_589_nm_by_polarisation": {"at 26° from a": 1.67, "at 23° from b": 1.86, "at 36° from c": 2.05}, "birefringence_at_long_wavelengths": 0.332, "birefringence_at_589_nm": 0.383, "abbe_number": 20, "onset_of_direct_absorption_at_1_per_μm_eV": 4.04, "onset_above_band_gap_eV": 0.08, "onset_of_direct_absorption_at_10_per_μm_eV": 4.13, "direct_absorption_at_589_nm_per_μm": 0, "efficiency_of_an_ideal_solar_cell_0.5_μm_thick_by_direct_absorption_percent": 0.0}, "structure": {"cell": {"a": 7.394, "b": 9.506, "c": 10.456, "alpha": 107.38, "beta": 107.88, "gamma": 101.37}, "sites": [["C", "2i", 0.0946, 0.2388, 0.0714], ["C", "2i", 0.1639, 0.4132, 0.1251], ["C", "2i", 0.1692, 0.3442, 0.5466], ["C", "2i", 0.1926, 0.9516, 0.4544], ["C", "2i", 0.1925, 0.8227, 0.3481], ["C", "2i", 0.2701, 0.2363, 0.5775], ["C", "2i", 0.2742, 0.1016, 0.4639], ["C", "2i", 0.2882, 0.4789, 0.7918], ["C", "2i", 0.278, 0.8414, 0.251], ["C", "2i", 0.3674, 0.1199, 0.369], ["C", "2i", 0.3701, -0.01, 0.2638], ["H", "2i", 0.0232, 0.6017, 0.6044], ["H", "2i", 0.0469, 0.2406, 0.3212], ["H", "2i", 0.0322, 0.4521, 0.1026], ["H", "2i", 0.109, 0.0424, 0.9345], ["H", "2i", 0.1313, 0.9387, 0.5336], ["H", "2i", 0.128, 0.7069, 0.3418], ["H", "2i", 0.2344, 0.2185, 0.9298], ["H", "2i", 0.2456, 0.4611, 0.2431], ["H", "2i", 0.2593, 0.4563, 0.0748], ["H", "2i", 0.291, 0.7002, 0.8867], ["H", "2i", 0.2796, 0.7423, 0.1676], ["H", "2i", 0.4344, 0.627, 1.0028], ["O", "2i", 0.0156, 0.8287, 0.8806], ["N", "2i", 0.0532, 0.3223, 0.4125], ["N", "2i", 0.1541, 0.1613, 0.9722], ["N", "2i", 0.1836, 0.4672, 0.6575], ["N", "2i", 0.3253, 0.6087, 0.9058], ["N", "2i", 0.3458, 0.2462, 0.7124], ["N", "2i", 0.3554, 0.3656, 0.8234], ["Cl", "2i", 0.5022, 0.9888, 0.8457], ["Cl", "2i", 0.4959, 0.304, 0.3916]], "relaxed_in": "r²SCAN+rVV10", "starting_structure": "a measured one from the Crystallography Open Database"}, "ground_state": {"method": "r²SCAN+rVV10", "program": "dft", "energy_above_hull_meV_per_atom": 250, "magnetic_order": "none"}, "notes_on_the_results": {"notes": ["Every transition is moved up by 0.91 eV, which makes the least direct gap 4.04 eV, as in HSE06. The band gap in HSE06 is 3.96 eV, and without phonons nothing is absorbed between the two.", "The transition across r²SCAN+rVV10's least direct gap, at Γ, is forbidden or nearly so: its Kane energy 2|p|²/m is under 0.01 eV. The first transition at that point whose mean Kane energy is 1 eV or more lies 1.26 eV higher. But absorption is strong just above that gap, so the transition across the least direct gap doesn't describe the edge.", "Some polarisation reaches 1 per μm at 4.04 eV, and at 4.21 eV all of them do, a spread of 0.17 eV. The first polarisation lies at 27° from c and the last at 21° from b, 87° apart.", "Up to 11 eV, the mean ε₂, smoothed by 0.1 eV, has peaks of 3.3 at 4.3 eV, 3.2 at 5.7 eV and 1.3 at 8.1 eV.", "The remaining notes are on the crystal's structure and ground state.", "Its volume ends 7% smaller than in the measured structure from which it began. The calculation leaves out thermal and zero-point expansion."]}, "run_times": {"this_property": ["HSE06 single point with band energies (64 atoms, 12 k-points, bands at 8 k-points): 69 s on 32 vCPUs (Intel Xeon).", "r²SCAN+rVV10 single point with independent-particle optics (64 atoms, 36 k-points, 260 bands, k·p interpolation between the k-points): 96 s on 16 vCPUs (Intel Xeon).", "r²SCAN+rVV10 single point with independent-particle optics (64 atoms, 36 k-points, 1 k-point for the optics, 90 empty bands): 59 s on 16 vCPUs (Intel Xeon).", "Together these used 78 vCPU-minutes."]}}